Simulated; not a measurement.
{"fragment": "SiH3", "formula": "SiH3", "covered_by": "CH2CHCH2*, 6 in the cell, or 3.8 a nm²", "face": "PtSi(011)", "about": "Part of a network of reactions for the thermal atomic layer deposition of PtSi on itself. The slab was cut from the crystal at rev-vdW-DF2's lattice (a = 5.657, b = 3.626, c = 5.967 Å), and is 8.2 Å thick, with its lowest 50% of atoms held and Si outermost. In rev-vdW-DF2 it had the lowest surface energy of 37 endings of 9 low-index faces that aren't polar, each in its smallest cell, at chemical potentials midway between those of the film's equilibria with its two neighbouring solids. In rev-vdW-DF2's tests of this slab with Cl, CO and an adatom, a finer k-mesh than the energies' moved an energy of adsorption by up to 0.02 eV (1.4%), and more held layers by 0.11 eV (9.7%), where the percentages are of those energies' mean size.", "method": "Plane-wave PAW DFT in our DFT code. rev-vdW-DF2 made the structures and vibrations, from starts that learned potentials proposed, and r²SCAN+rVV10, optB88-vdW and RPBE are single points on those structures. optB88-vdW is close kin to rev-vdW-DF2, so their agreement shows little. RPBE has no dispersion, so it binds large fragments too weakly, to the slab and to each other. A star marks what is adsorbed. Energies are electronic, with no zero-point energy unless they say so. PET-MAD ran with D3 dispersion. The slab is Pt48Si48, with its lowest 48 atoms held, in a cell of 1.58 nm² by 25 Å, with a dipole correction. Its k-mesh is 2×2 shifted for structures and 2×2 shifted for energies, which are extrapolated from a Gaussian smearing of 0.2 eV. Each energy had a search for lower electronic states. rev-vdW-DF2's also tested for a magnet, and the other methods have spin only where it found one. In a bond or a structure the slab's atoms are marked (s) and the layer's (l), and z is from the slab's highest atom under the layer alone. Atoms count as bonded within 1.22 times the sum of their covalent radii plus 0.1 Å, and hollows of different stacking aren't told apart. Wavenumbers are with the slab held still, so by the reduced mass the stretch of a bond to one of its atoms is too low, by up to about half where that atom is much the lighter. The layer is held still too, so the stretch of a heavy atom's bond to one of its light atoms can be several times too low. The layer's copies are spectators, and whatever the equation names is added to them. Every structure has that same count, which stay whole on the slab but are arranged anew, and its energy is taken against the layer alone, as its own search arranged it, which needn't be the lowest way. What is added can squeeze the spectators into the rest of a small cell, which can cost more than on a wide face at this coverage. Only a metal atom that is added, bare or in a complex, may bond to spectators, and not if one of its ligands is their like. Any other bond to one counts as another species, and so as another step. Whether such a layer would form, or last at a process's temperature, isn't tested here.", "the_layer_alone_in_rev-vdW-DF2": {"copies_by_their_bonds": {"C to 1 Si": 4, "C to 1 Pt; C to 1 Si (×2)": 2}}, "known_errors": ["Against 9 binding energies of H, O and small molecules on Ru, Rh and Ir, derived from measurements, the mean absolute error was 0.33 eV (29% of the mean size) in rev-vdW-DF2, 0.49 (43%) in r²SCAN+rVV10, 0.33 (29%) in optB88-vdW and 0.29 (25%) in RPBE. In rev-vdW-DF2, all of them were too strong. RPBE's error is mostly that of NH₃ and two alkanes, which it binds too weakly or not at all. In rev-vdW-DF2, 7 differences between them of over 0.2 eV (0.61 on average) were 25% off, and 100% had the right sign. So rev-vdW-DF2 missed our pass mark (0.2 eV and 25%, with differences under 50% off and 85% right in sign). Trends between faces are barely tested. No measured case had a halogen, a precursor or a large ligand, or was on Mo or a compound.", "That check is of clean faces. Among spectators only two values were checked, water's binding among O on Ru and CO's barrier to burning among O on Rh (with 0.44 of a layer, against the measured 0.5), and the mean absolute error was 0.18 eV (20% of the mean size) in rev-vdW-DF2, 0.33 (37%) in r²SCAN+rVV10, 0.18 (21%) in optB88-vdW and 0.27 (30%) in RPBE. These are too few for a pass.", "A lower arrangement may exist. A fragment that is no step's reactant has seldom had such a start.", "Of 161 random states and tops on covered faces, a search twice as long from another seed found one lower by over 0.1 eV for 29 (18%), by 1.12 eV at most, and only a higher one for 25. It found one for 1 of the 2 that had none.", "In 14 random cases with no spin in the narrower cells, VASP's r²SCAN+rVV10 gave the saddles' heights over their two ends within 0.008 eV of this program's on average (1.0% of their mean size), and 0.04 eV at worst."], "search": "The learned potential PET-MAD relaxed 64 starts, and then 48 changes to the lowest. Some were set aside, as it bonded to a spectator (10 starts); a spectator broke up (1 start). Another learned potential relaxed the lowest again. DFT relaxed 5 of the proposed structures.", "reaction": "SiH4(g) → SiH3* + 0.5 H2(g)", "its_energy_eV": {"covered": {"rev-vdW-DF2": -0.51, "r²SCAN+rVV10": -0.51, "optB88-vdW": -0.69, "RPBE": -0.14, "range": "0.55 eV, 119% of their mean size (0.18 eV without RPBE)", "signs": "agree"}, "clean": {"rev-vdW-DF2": -0.9, "r²SCAN+rVV10": -1.05, "optB88-vdW": -0.91, "RPBE": -0.59}}, "rise_from_the_clean_face_eV": {"rev-vdW-DF2": 0.39, "r²SCAN+rVV10": 0.54, "optB88-vdW": 0.22, "RPBE": 0.46, "range": "0.32 eV, 80% of their mean size (0.32 eV without RPBE)", "signs": "agree"}, "in_rev-vdW-DF2": {"bonded": "Si to 1 Si", "bonded_on_the_clean_face": "Si to 1 Si", "bonds_to_the_slab_Å": {"Si1–Si(s)": [2.36]}, "own_bonds_Å": {"Si1–H2": 1.5, "Si1–H3": 1.5, "Si1–H4": 1.5}, "bader_charge_e": 0.01, "bader_charges_e": {"Si1": 1.94, "H2": -0.64, "H3": -0.64, "H4": -0.64}, "work_function_eV": {"the_layer_alone": 4.15, "with_it": 4.33}, "wavenumbers_cm-1": "89 112 198 280 470 481 828 909 916 2119 2128 2144", "to_the_nearest_spectators_Å": ["H4–H(l) 2.41", "H3–H(l) 2.61", "Si1–H(l) 2.76"], "structure_Å": "Si1 0.00 0.00 2.24; H2 1.03 1.00 2.67; H3 -1.19 0.18 3.13; H4 0.55 -1.37 2.48; Si(s) -0.56 0.32 -0.03; H(l) 0.27 -3.43 3.69; H(l) -2.18 2.55 3.60; H(l) 2.67 -0.46 1.71"}, "run_times": ["a search for a fragment's layers with the learned potential PET-MAD (208 atoms): 12,442 s on 16 vCPUs (AMD EPYC).", "anneals by molecular dynamics, and relaxations with a learned potential, and not DFT (144 atoms): 141 s on one shared H100.", "relaxations with a learned potential, and not DFT, 2 runs (144 to 148 atoms): 2 s each on one shared H100.", "rev-vdW-DF2 relaxation of a slab in our DFT code, 9 runs (144 to 148 atoms): 261 to 1,192 s each on 16 vCPUs (AMD EPYC, Intel Xeon).", "rev-vdW-DF2 single point on a slab in our DFT code, with a search for lower electronic states, 4 runs (144 to 148 atoms): 60 to 573 s each on 16 vCPUs (AMD EPYC).", "a search for a fragment's poses with the learned potential PET-MAD (100 atoms): 115 s on 16 vCPUs (AMD EPYC).", "a search for a fragment's poses among spectators with the learned potential PET-MAD (148 atoms): 1,021 s on 16 vCPUs (Intel Xeon).", "r²SCAN+rVV10 single point on a slab in our DFT code, with a search for lower electronic states, 2 runs (144 to 148 atoms): 228 to 285 s each on 16 vCPUs (AMD EPYC, Intel Xeon).", "optB88-vdW single point on a slab in our DFT code, with a search for lower electronic states, 2 runs (144 to 148 atoms): 73 to 132 s each on 16 vCPUs (AMD EPYC, Intel Xeon).", "RPBE single point on a slab in our DFT code, with a search for lower electronic states, 2 runs (144 to 148 atoms): 58 s each on 16 vCPUs (AMD EPYC, Intel Xeon).", "rev-vdW-DF2 force constants of an adsorbate by finite differences in our DFT code (148 atoms): 1,077 s on 16 vCPUs (Intel Xeon)."]}